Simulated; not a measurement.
{"material": "amorphous SiO₂/largely crystalline HfO₂ with an oxide layer of 75% Gd and 25% Lu", "family": "dipole layers between amorphous silica and largely crystalline hafnia", "design": {"dopant": "Gd", "codopant": "Lu", "share": 25}, "added_cations_1e14_per_cm2": {"Gd": 5.44, "Lu": 1.81}, "method": "Learned potentials made this structure. NEP89 quenched the two films, and PET-MAD relaxed them, and then, with every mass set to 25 u, melted the middle of the stack at 5000 K, held it at 3200 K for 4.5 ps, cooled it to 1400 K in 9 ps and then to 100 K, and relaxed it. r²SCAN in VASP at 420 eV (PAW, Γ point, dipole correction) then relaxed it for up to 12 steps, towards 0.12 eV/Å. Atoms tagged 0 stayed where the potentials put them, and those tagged 2 moved as one body. A threshold shift is the vacuum step of a blank, which is the same stack with a layer of HfO₂, less this stack's. The learned potential is poor for open 4f shells, so it melted Y in place of Gd, and only the DFT relaxation tells the two apart. There Gd is trivalent, with its 4f electrons held in the core, so their levels are left out of the gap. Our DFT code has no PAW file of Eu, Gd or Yb with 4f in the core, so VASP calculated these cells. The undoped ones are our DFT code's.", "check_against_measurements": "This method missed its check: for six elements, differences between mean shifts were 0.32 V off, where 0.25 was allowed and predicting no change gives 0.44. That supports a large change's direction, and not its size. The other quantities are unchecked. Measured with Gd alone, in other stacks: about −0.35 V from a cap of unknown dose, though +0.11 V without the gate's silicon overlayer (Caraveo-Frescas et al., Applied Physics Letters, 2012). No measured shift was compared for Lu.", "limits": "There is no silicon channel, gate metal or fixed charge, and the layer was put at the interface by hand. The potentials have no explicit long-range electrostatics. PET-MAD's energies favour large dipoles more than r²SCAN's do, so it probably exaggerates differences between layers. The slab's free faces can set its gap. The melt's height is fixed by an assumed volume for each oxide, which the added thickness mostly repeats.", "note": "This is one small glass. Its step scatters from glass to glass by 0.6 to 1.2 V, depending on the layer, so only the mean of many is a prediction. A state's shares are of its weight inside VASP's PAW spheres, and another division would give other shares.", "zero_of_the_shifts": "The blank only adds HfO₂ to HfO₂, which should shift nothing, yet its vacuum step lies 0.26 ± 0.05 V from that of the stack with no layer, for an unknown cause. So the zero of these shifts is unsure by about that much, and those from the blank were mostly more negative than the measured ones.", "threshold_shift_of_all_cells_V": {"mean": -0.464, "standard_error": 0.085, "cells": 128, "mean_from_the_stack_with_no_layer": -0.2}, "r2SCAN": {"vacuum_step_hafnia_less_silica_eV": -1.397, "slab_gap_eV": 3.435, "highest_filled_state_shares": {"Si": 0.0, "O": 0.83, "Hf": 0.04, "Gd": 0.07, "Lu": 0.06}, "lowest_empty_state_shares": {"Si": 0.0, "O": 0.14, "Hf": 0.79, "Gd": 0.07, "Lu": 0.0}, "threshold_shift_V": -0.52, "largest_force_left_eV_per_angstrom": 0.477, "dopants": {"Gd": {"effective_coordination_number": 5.07, "oxygen_bond_angstrom": 2.269, "share_of_its_oxygens_on_Si": 0.39, "share_of_its_oxygens_on_Hf": 0.52}, "Lu": {"effective_coordination_number": 5.12, "oxygen_bond_angstrom": 2.184, "share_of_its_oxygens_on_Si": 0.0, "share_of_its_oxygens_on_Hf": 0.73}}, "Si_O_Si_bridges": 43, "oxygens_on_one_Si": 10, "O_O_bonds": 0}, "structure_from_the_learned_potentials": {"cell_angstrom": [10.5, 10.5, 29.0], "elements": "Si Si O O Si O Si O O O O O Si O O O Si O O O O Si O O Si O O O O O Si O O O O O O Si O O Si O O O Si O O O O O O Si O Si O O O Si O Si Si O Si Si Si Si Si O Si O Si O O O O Hf O Hf O O Hf O O Hf Hf Hf O Hf Hf O Hf O O O O O O O O Hf Hf O O O Hf Hf O Hf O O O O O Hf O O Hf Hf O O O Hf O O O O O Hf O O O Hf Hf O O O O Hf Hf Hf O O O O O O Gd O O O O O Gd Gd Lu O Gd Lu O O O Gd Gd O", "tags": "11101100101010010100111100111001100011101110011100100000011110100000011022212222111112112111122221212221221222112112221111211121112221221121212111111111111111111111", "positions_angstrom": [[8.358, 8.191, 11.002], [0.315, 4.91, 11.08], [9.444, 7.871, 9.837], [8.092, 8.083, 7.65], [0.236, 2.861, 8.953], [8.604, 7.893, 12.593], [3.524, 4.917, 7.675], [3.116, 3.634, 6.731], [3.649, 10.328, 10.88], [4.098, 6.416, 5.184], [4.923, 4.566, 11.156], [0.769, 2.7, 5.754], [4.345, 1.006, 11.752], [2.774, 8.664, 6.153], [2.64, 6.227, 7.316], [7.658, 1.414, 9.551], [5.498, 5.743, 5.816], [1.426, 6.058, 11.363], [1.29, 6.825, 5.228], [4.812, 10.078, 5.748], [2.244, 8.344, 9.974], [6.238, 4.327, 12.204], [9.373, 5.632, 11.086], [3.672, 2.389, 11.19], [6.309, 0.128, 5.942], [5.06, 5.32, 7.322], [7.707, 7.741, 15.176], [1.714, 4.155, 19.552], [3.437, 4.375, 9.197], [6.863, 2.955, 7.385], [2.055, 2.389, 6.71], [5.28, 2.406, 9.206], [0.631, 8.497, 12.082], [10.346, 6.828, 7.569], [1.585, 2.335, 8.269], [8.13, 5.674, 8.663], [0.249, 1.026, 12.781], [7.488, 0.818, 11.041], [5.959, 0.869, 11.514], [6.619, 6.899, 5.76], [10.081, 2.082, 11.771], [10.354, 1.863, 10.169], [3.19, 7.723, 12.379], [3.594, 10.123, 8.183], [2.75, 7.057, 5.922], [7.241, 6.994, 10.638], [7.29, 4.196, 10.886], [4.834, 8.242, 9.794], [6.418, 1.572, 5.182], [9.166, 7.465, 5.328], [7.937, 9.74, 10.962], [3.431, 10.082, 6.576], [10.021, 4.987, 5.817], [7.791, 7.989, 6.042], [2.642, 0.963, 6.212], [6.151, 4.342, 5.208], [6.517, 0.387, 7.527], [1.848, 7.672, 11.42], [8.478, 1.726, 11.965], [3.61, 9.249, 9.628], [4.352, 3.396, 10.116], [9.66, 3.036, 7.738], [7.975, 5.504, 10.3], [9.029, 7.041, 8.489], [10.364, 6.546, 5.958], [6.956, 3.012, 5.752], [6.589, 1.735, 8.412], [8.534, 3.008, 5.355], [9.867, 3.431, 6.163], [0.533, 4.326, 9.585], [7.501, 8.432, 13.72], [7.341, 9.453, 5.489], [5.892, 7.416, 23.811], [8.285, 9.165, 21.804], [3.085, 0.415, 23.759], [2.518, 5.294, 16.169], [5.563, 2.166, 22.0], [9.702, 0.412, 22.29], [5.892, 0.416, 23.812], [3.035, 9.167, 21.802], [10.495, 9.684, 13.488], [6.898, 9.493, 17.45], [9.488, 4.125, 20.192], [0.263, 0.378, 18.521], [8.271, 2.422, 19.643], [7.036, 9.165, 23.389], [1.655, 9.198, 18.19], [2.756, 2.461, 19.691], [4.45, 7.416, 22.285], [3.711, 10.032, 16.094], [1.772, 9.136, 16.171], [6.989, 3.951, 19.219], [9.784, 2.206, 18.276], [5.563, 5.665, 21.999], [3.034, 2.167, 21.802], [0.643, 0.412, 23.815], [3.034, 5.669, 21.803], [9.365, 9.446, 18.028], [8.333, 3.917, 23.764], [0.192, 5.592, 19.119], [1.788, 5.663, 23.39], [5.892, 3.917, 23.813], [0.313, 9.164, 22.002], [1.07, 0.774, 16.666], [7.037, 5.665, 23.39], [1.788, 2.163, 23.39], [1.691, 0.706, 19.858], [7.037, 2.165, 23.39], [0.642, 3.914, 23.818], [3.083, 3.915, 23.758], [6.973, 7.673, 19.632], [4.149, 7.506, 20.141], [8.284, 2.167, 21.805], [7.797, 5.912, 19.77], [6.361, 5.752, 12.892], [3.084, 7.416, 23.761], [9.7, 7.413, 22.29], [4.451, 3.917, 22.286], [4.214, 10.453, 19.787], [9.547, 7.044, 20.185], [3.625, 2.197, 17.945], [3.265, 5.703, 19.696], [0.312, 5.664, 22.003], [1.686, 3.453, 15.49], [6.806, 4.506, 16.248], [1.686, 6.907, 19.562], [0.312, 2.164, 22.005], [2.83, 9.048, 19.797], [9.386, 0.4, 20.172], [2.516, 7.304, 15.648], [0.644, 7.413, 23.814], [1.789, 9.162, 23.389], [9.7, 3.913, 22.291], [0.776, 5.332, 17.206], [8.333, 7.416, 23.764], [8.334, 0.414, 23.762], [10.297, 8.961, 15.463], [7.863, 9.475, 19.414], [4.452, 0.417, 22.287], [8.445, 9.698, 16.154], [5.562, 9.166, 21.999], [8.845, 5.816, 18.084], [8.284, 5.668, 21.805], [3.756, 5.473, 17.793], [4.057, 0.823, 13.342], [6.204, 3.07, 13.141], [3.344, 2.03, 15.482], [1.839, 9.778, 14.204], [8.223, 9.89, 14.007], [4.24, 3.876, 20.173], [6.964, 0.846, 19.298], [9.111, 3.876, 15.103], [8.456, 5.714, 15.964], [7.243, 2.695, 15.001], [10.386, 2.634, 16.206], [8.679, 1.139, 15.922], [5.209, 0.353, 17.78], [5.278, 3.846, 17.47], [0.135, 3.608, 12.071], [4.071, 4.081, 15.669], [5.636, 1.908, 16.331], [3.939, 9.215, 13.967], [5.111, 6.998, 11.547], [5.967, 8.497, 13.179]]}, "structure_after_r2SCAN": {"cell_angstrom": [10.5, 10.5, 29.0], "elements": "Si Si O O Si O Si O O O O O Si O O O Si O O O O Si O O Si O O O O O Si O O O O O O Si O O Si O O O Si O O O O O O Si O Si O O O Si O Si Si O Si Si Si Si Si O Si O Si O O O O Hf O Hf O O Hf O O Hf Hf Hf O Hf Hf O Hf O O O O O O O O Hf Hf O O O Hf Hf O Hf O O O O O Hf O O Hf Hf O O O Hf O O O O O Hf O O O Hf Hf O O O O Hf Hf Hf O O O O O O Gd O O O O O Gd Gd Lu O Gd Lu O O O Gd Gd O", "tags": "11101100101010010100111100111001100011101110011100100000011110100000011022212222111112112111122221212221221222112112221111211121112221221121212111111111111111111111", "positions_angstrom": [[8.364, 8.198, 10.978], [0.291, 4.912, 11.072], [9.458, 7.864, 9.83], [8.092, 8.083, 7.65], [0.231, 2.857, 8.952], [8.605, 7.915, 12.575], [3.524, 4.917, 7.675], [3.116, 3.634, 6.731], [3.619, 10.29, 10.876], [4.098, 6.416, 5.184], [4.91, 4.546, 11.113], [0.769, 2.7, 5.754], [4.34, 0.973, 11.727], [2.774, 8.664, 6.153], [2.64, 6.227, 7.316], [7.666, 1.44, 9.545], [5.498, 5.743, 5.816], [1.389, 6.069, 11.34], [1.29, 6.825, 5.228], [4.812, 10.078, 5.748], [2.222, 8.333, 9.926], [6.221, 4.289, 12.152], [9.346, 5.627, 11.106], [3.659, 2.353, 11.167], [6.309, 0.128, 5.942], [5.06, 5.32, 7.322], [7.62, 7.774, 15.097], [1.526, 4.137, 19.424], [3.417, 4.368, 9.189], [6.863, 2.955, 7.385], [2.055, 2.389, 6.71], [5.259, 2.385, 9.184], [0.595, 8.525, 12.019], [10.346, 6.828, 7.569], [1.585, 2.335, 8.269], [8.13, 5.674, 8.663], [0.216, 1.039, 12.776], [7.488, 0.819, 11.025], [5.943, 0.804, 11.447], [6.619, 6.899, 5.76], [10.056, 2.097, 11.768], [10.343, 1.867, 10.171], [3.138, 7.7, 12.338], [3.594, 10.123, 8.183], [2.75, 7.057, 5.922], [7.241, 7.005, 10.624], [7.272, 4.182, 10.836], [4.825, 8.23, 9.742], [6.418, 1.572, 5.182], [9.166, 7.465, 5.328], [7.974, 9.754, 10.929], [3.431, 10.082, 6.576], [10.021, 4.987, 5.817], [7.791, 7.989, 6.042], [2.642, 0.963, 6.212], [6.151, 4.342, 5.208], [6.517, 0.387, 7.527], [1.804, 7.678, 11.374], [8.45, 1.744, 11.963], [3.595, 9.238, 9.606], [4.326, 3.368, 10.094], [9.66, 3.036, 7.738], [7.962, 5.505, 10.296], [9.029, 7.041, 8.489], [10.364, 6.546, 5.958], [6.956, 3.012, 5.752], [6.589, 1.735, 8.412], [8.534, 3.008, 5.355], [9.867, 3.431, 6.163], [0.505, 4.329, 9.578], [7.438, 8.458, 13.638], [7.341, 9.453, 5.489], [5.687, 7.424, 23.654], [8.079, 9.173, 21.646], [2.879, 0.423, 23.601], [2.33, 5.233, 16.034], [5.358, 2.174, 21.843], [9.496, 0.42, 22.132], [5.686, 0.424, 23.654], [2.83, 9.175, 21.644], [10.437, 9.691, 13.428], [6.806, 9.496, 17.328], [9.281, 4.135, 20.051], [0.106, 0.392, 18.391], [8.106, 2.411, 19.502], [6.831, 9.173, 23.231], [1.485, 9.213, 18.084], [2.602, 2.475, 19.548], [4.245, 7.424, 22.127], [3.6, 9.941, 16.069], [1.654, 9.115, 16.092], [6.824, 3.93, 19.056], [9.64, 2.221, 18.174], [5.358, 5.673, 21.842], [2.829, 2.175, 21.645], [0.437, 0.42, 23.657], [2.829, 5.677, 21.645], [9.258, 9.42, 17.918], [8.127, 3.925, 23.606], [0.003, 5.545, 18.95], [1.583, 5.671, 23.232], [5.686, 3.925, 23.656], [0.108, 9.172, 21.844], [0.961, 0.809, 16.561], [6.832, 5.673, 23.232], [1.582, 2.172, 23.232], [1.536, 0.723, 19.71], [6.832, 2.173, 23.232], [0.437, 3.922, 23.66], [2.878, 3.924, 23.6], [6.804, 7.661, 19.47], [3.923, 7.525, 19.986], [8.079, 2.175, 21.648], [7.628, 5.905, 19.618], [6.388, 5.694, 12.868], [2.879, 7.424, 23.603], [9.495, 7.421, 22.132], [4.246, 3.925, 22.128], [4.045, 10.539, 19.745], [9.355, 7.036, 20.035], [3.476, 2.219, 17.809], [3.053, 5.71, 19.545], [0.107, 5.672, 21.845], [1.548, 3.427, 15.298], [6.684, 4.449, 16.11], [1.473, 6.859, 19.326], [0.106, 2.172, 21.847], [2.682, 9.117, 19.66], [9.239, 0.392, 20.034], [2.305, 7.264, 15.578], [0.439, 7.422, 23.657], [1.584, 9.17, 23.231], [9.495, 3.921, 22.133], [0.567, 5.151, 17.039], [8.128, 7.424, 23.606], [8.128, 0.422, 23.604], [10.204, 8.959, 15.359], [7.746, 9.44, 19.272], [4.246, 0.425, 22.129], [8.355, 9.679, 16.072], [5.357, 9.174, 21.841], [8.676, 5.818, 17.934], [8.079, 5.676, 21.647], [3.563, 5.42, 17.66], [4.074, 0.774, 13.32], [6.089, 2.989, 13.014], [3.194, 1.986, 15.353], [1.767, 9.79, 14.147], [8.115, 9.935, 13.923], [4.047, 3.896, 20.035], [6.844, 0.822, 19.181], [9.002, 3.789, 14.936], [8.356, 5.655, 15.785], [7.138, 2.594, 14.88], [10.285, 2.671, 16.123], [8.608, 1.108, 15.876], [5.076, 0.331, 17.692], [5.118, 3.849, 17.311], [0.123, 3.616, 12.068], [3.926, 4.074, 15.536], [5.501, 1.916, 16.265], [3.881, 9.152, 13.941], [5.063, 6.947, 11.483], [5.927, 8.48, 13.054]]}, "run_times": ["melt and quench of 2 cells with the learned potential PET-MAD, 64 runs (164 atoms): 1,991 to 5,593 s each on 4 vCPUs (AMD EPYC, Intel Xeon).", "r²SCAN relaxation in VASP, 128 runs (164 atoms): 2,190 to 6,919 s each on 16 vCPUs (AMD EPYC, Intel Xeon).", "a step, with no result as it stopped with an error, 8 runs: 3,705 to 4,633 s each on 16 vCPUs (AMD EPYC, Intel Xeon)."]}